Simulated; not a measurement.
{"formula": "WFe4Pt", "space_group": "F-43m", "property": "surface energy and work function", "of": {"face": "(1 0 0)", "terminations": ["half a plane of Fe, with W at 0.85 Å beneath it as cut", "half a plane of Fe, with Pt at 0.84 Å beneath it as cut"]}, "method": {"name": "r²SCAN on a slab", "program": "dft", "known_error": "In our r²SCAN tests on four faces of Fe and Ni, work functions were 0.25 to 1.0 eV too low, and Fe's mean surface energy matched measurement; other magnets' are untested."}, "notes": ["The slab was started in the crystal's magnetic order, and no other was tried at the face.", "The surface stress is rough: in our test on one face of a metal, it went from 0.8 to 1.9 N/m with the mesh and the thickness.", "The moments are sizes, for each element's outermost atoms, however deep those lie. Each is within a sphere whose radius is about 0.4 of its atom's shortest bond, so a change in that bond at the face changes the value by that alone.", "The cut leaves half of one plane on each side, and a face that ends in a whole plane can have very different values.", "The cut breaks 22.1 Fe–Fe (2.36 to 2.39 Å), 22.1 Fe–Pt (2.79 Å), 22.1 W–Fe (2.79 Å) and 8.8 W–Pt (2.91 Å) bonds per nm², for the two new faces together.", "The slab's two sides differ, so its energy and stress are their means, and any pair of numbers is in the order of the terminations.", "The slab is bare and stoichiometric. A learned potential (PET-OMat) chose its cut and starting positions, from which r²SCAN relaxed it, with its middle held. A reconstruction may have been missed, and no other thickness was tried.", "The values leave out spin–orbit coupling.", "The remaining notes are on the crystal's structure and ground state.", "r²SCAN puts the magnetic metals Cr, Fe and Co too low in energy beside many of their compounds, so one that has been made can seem unstable, most of all where that element is among its competing phases.", "The magnetic orders were compared without spin–orbit coupling, which is strong on W, and can change which is lowest.", "r²SCAN can give a metal moments that are too large, or that the real one lacks, and can choose the wrong order."], "caution": "Some of these results are doubtful; see the notes after them.", "values": {"mean_surface_energy_J_per_m2": 2.51, "work_function_eV": [4.18, 4.08], "mean_tensile_surface_stress_averaged_over_directions_N_per_m": 2.8, "outer_atoms_move_out_from_slab_middle_A": [{"Fe": 0.02}, {"Fe": -0.23}], "moment_within_spheres_of_topmost_atoms_μB": [{"Fe": 2.98, "W": 0.93}, {"Fe": 3.1, "W": 0.65}], "their_moment_within_spheres_in_the_crystal_μB": [{"Fe": 2.54, "W": 1.02}, {"Fe": 2.54, "W": 1.02}]}, "structure": {"cell": {"a": 6.724}, "sites": [["W", "4a", 0, 0, 0], ["Fe", "16e", 0.6258, 0.6258, 0.6258], ["Pt", "4c", 0.25, 0.25, 0.25]], "relaxed_in": "r²SCAN", "starting_structure": "a calculated one from the Alexandria database", "slab": {"atoms": 48, "thickness_A": 13.4, "surface_cell": {"a": 4.75, "b": 9.51, "gamma": 90.0}}}, "ground_state": {"method": "r²SCAN", "program": "dft", "energy_above_hull_meV_per_atom": 148, "magnetic_order": "ferrimagnetic"}, "notes_on_the_results": {"notes": ["Relaxing moves Fe atoms by up to 1.2 Å, so the values are of a face that has rearranged, and may no longer end as it was cut.", "Another cut of this face gives 2.66 J/m², as the mean of its two sides.", "Another cut of this face gives 2.65 J/m²."]}, "run_times": {"this_property": ["The learned potential PET-OMat, first guess at the structure, which DFT may not use (6 atoms): 10 s on 4 vCPUs (AMD EPYC).", "The learned potential PET-OMat, screening and relaxations of candidate slabs, 3 runs (at most 96 atoms): from 48 s (1 face) to 1.9 min (7 faces) on 16 vCPUs, summing to 3.7 min.", "r²SCAN relaxation in a fixed cell, 7 runs (spin-polarised, cell with vacuum): from 47 s (18 atoms, 64 k-points, 5 steps) to 6.8 min (48 atoms, 32 k-points, 6 steps) on 16 vCPUs, summing to 21 min.", "r²SCAN single point, 11 runs (spin-polarised): from 20 s (18 atoms, 144 k-points, cell with vacuum) to 11 min (60 atoms, 54 k-points, cell with vacuum) on 16 vCPUs, summing to 45 min.", "r²SCAN single point, 3 runs (6 atoms, spin-polarised): from 4.6 min (2,448 k-points) to 8.4 min (3,024 k-points) on 4 vCPUs (Intel Xeon), summing to 18 min.", "Together these used 20 vCPU-hours.", "These runs were for 7 cuts of its faces together."]}}